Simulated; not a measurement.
{"material": "amorphous Si₂N₂O", "defect": "Eu in place of Si", "method": "These results are calculated by density functional theory, in the hybrid HSE06 unless a key names another functional. The film is modelled by 6 periodic cells, with no surface, which were chosen from 32 for a low energy, a wide gap and few dangling bonds. First the learned potential PET-MAD-S 1.6 quenched 1 from the melt at about 60 K/ps, with springs to keep hot anions from pairing; learned NEP potentials quenched 5 from the melt at about 4 K/ps and a chosen density, with springs against gas molecules, and the learned PET-MAD-S 1.6 annealed those. r²SCAN then aged each by keeping whichever of over 100 local disturbances lowered it, and r²SCAN+rVV10 relaxed it to zero stress. Plain r²SCAN then relaxed its atoms once more. Each site is a random Si atom of a cell. The film only relaxes about the defect, and isn't melted or annealed with it, so an impurity that was there during growth may be bonded otherwise. Our plane-wave PAW DFT code relaxed each charge at fixed volume and spin, first in r²SCAN (500 eV) from distorted starts and from the neighbouring charges' structures, and then in HSE06 (450 eV) from the best of those, at the k-point (¼, ¼, ¼), with Γ too for the band edges. Spin–orbit coupling and zero-point motion are left out. Charged cells have Kumagai and Oba's correction, and vertical levels that of Gake et al., both in our own code, with the film's dielectric constants from perturbation theory in r²SCAN, at Γ in one to three of its cells.", "known_error": "In our tests, mostly on vacancies, H and main-group guests in oxides and nitrides, a site's thermodynamic level in HSE06 moved by 0.05 eV in VASP at the same structures (root mean square), by 0.2 in a cell four times as large, and by 0.2 with 60% more starts, which moved a mean of six sites by 0.1. Most hardly moved, and a few by 1 eV or more. Those starts moved HSE06's vertical levels by 0.4 eV, and formation energies in both HSE06 and r²SCAN by 0.2, apart from two sites in Si₃N₄. Where we compared them, HSE06's gaps of such cells lay from about 1.5 eV under measured ones (SiO₂ and AlN) to about 1 over (Nb₂O₅), so whether a level near an edge is in a real film's gap isn't settled.", "check_against_measurements": "We found no measured level of an identified defect in an amorphous nitride. In HSE06, eleven vertical levels in amorphous oxides were 0.9 eV from measured absorption, photoemission and detrapping energies (root mean square), which misses our bar of 0.6, though an absorption also has the attraction that these leave out. The error in a change was 1.2 eV, against 2.1 for predicting none. HSE06's thermodynamic levels in two silicate glasses failed against redox potentials in melts: under 80% of pairs were in order, and changes were worse than predicting none. A melt compensates each charge and these cells don't, and the errors follow the defect's charge, by about 1 eV for each unit.", "warnings": ["Where a relaxed state has an unpaired hole on the film's anions, its spin was only tried parallel to the 4f shell's."], "definitions": "A level is the Fermi level at which two relaxed charges are equal in energy, whatever barrier lies between them. A vertical level keeps the atoms of its first charge, and has no attraction between electron and hole. Each method's edges are its own highest filled and lowest empty levels of the same cell with nothing added. They can be tail states, and they and the film's own traps can lie on the miscoordinated atoms that a fast quench leaves. U is the level at which a charge gains an electron less that at which it loses one. It is given only at sites where every carrier is on or beside the defect, and the spin on the Eu changes in both steps with no bond between anions made or broken, so its mean needn't be the difference of the mean levels. A carrier counts as spread if under about half of it lies in a sphere of 15 atoms' volume. So small a cell can't hold a shallow, hydrogen-like state. A state with no unpaired electron is spin-restricted. Each method has its own state of each charge, which is the lowest that it found, except that one with a spread carrier has to be 0.7 eV lower to count, and one with a carrier trapped elsewhere 0.5 eV. Charges that weren't tried can be lower, as the film itself can trap further carriers. A bond is any contact within 0.45 Å of the covalent radii's sum that no third atom bridges at over 80°. Formation energies have the Fermi level at the method's own valence edge, and exchange atoms with distorted bcc Eu and Si. They leave out what the glass itself gained, where undoing the defect shows a gain. If the Eu held all the change, its formal valence would be the charge plus 4. An atom's spin or share is that in its Voronoi cell.", "charges_tried": ["0", "−1", "−2"], "site": "4 of 6", "place_angstrom": [0.45, 7.12, 0.78], "bonds_of_the_Si_that_was_there_in_r2scan": "N at 1.66, N at 1.68, N at 1.71, N at 1.75 Å", "the_host_cells_atoms_by_number_of_bonds_in_r2scan": {"N": {"2": 1, "3": 42, "4": 1}, "O": {"2": 21, "3": 1}, "Si": {"4": 43, "5": 1}}, "structure_before_relaxing_made_from_the_r2scan_host": {"lattice_angstrom": [[10.914, -0.054, 0.13], [-0.053, 10.966, 0.241], [0.13, 0.241, 10.804]], "positions_angstrom": {"N1": [7.07, 7.89, 7.65], "N2": [8.35, 8.56, 3.06], "N3": [9.15, 5.31, 3.82], "N4": [4.66, 2.95, 1.29], "N5": [0.16, 7.31, 9.92], "N6": [0.18, 7.77, 3.77], "N7": [9.4, 1.36, 2.13], "N8": [4.72, 7.59, 9.45], "N9": [7.15, 4.11, 5.3], "N10": [1.96, 6.48, 0.44], "N11": [10.13, 6.5, 1.86], "N12": [2.48, 6.41, 8.42], "N13": [0.32, 10.53, 9.38], "N14": [7.04, 9.57, 5.29], "N15": [10.69, 0.41, 7.08], "N16": [4.58, 2.88, 9.33], "N17": [0.65, 8.8, 1.21], "N18": [1.11, 5.06, 3.79], "N19": [4.57, 0.67, 7.57], "N20": [6.7, 1.43, 5.86], "N21": [6.26, 9.37, 9.93], "N22": [10.74, 10.15, 3.73], "N23": [9.74, 8.45, 8.15], "N24": [2.72, 9.41, 2.91], "N25": [6.81, 4.29, 10.28], "N26": [9.08, 0.67, 4.9], "N27": [0.22, 2.04, 4.36], "N28": [8.83, 8.58, 10.92], "N29": [4.14, 2.86, 6.56], "N30": [2.09, 1.67, 8.58], "N31": [4.63, 4.91, 4.65], "N32": [6.81, 4.12, 2.55], "N33": [9.22, 5.74, 6.67], "N34": [9.28, 2.9, 6.58], "N35": [4.42, 7.42, 1.33], "N36": [1.86, 0.17, 0.3], "N37": [9.03, 4.03, 0.93], "N38": [4.16, 11.0, 5.42], "N39": [3.83, 0.69, 2.48], "N40": [4.1, 5.25, 10.42], "N41": [7.07, 0.14, 3.15], "N42": [5.15, 9.08, 3.41], "N43": [2.75, 3.19, 3.56], "N44": [4.99, 5.14, 7.8], "O45": [4.12, 9.87, 0.55], "O46": [9.26, 8.27, 5.68], "O47": [2.71, 5.19, 6.16], "O48": [7.08, 1.91, 0.96], "O49": [8.5, 10.62, 9.13], "O50": [2.2, 10.32, 7.25], "O51": [0.53, 4.55, 7.42], "O52": [0.39, 3.21, 2.02], "O53": [0.66, 7.03, 6.59], "O54": [3.16, 6.91, 3.8], "O55": [2.4, 3.08, 10.89], "O56": [7.64, 10.5, 0.95], "O57": [7.62, 6.35, 1.67], "O58": [9.33, 3.99, 8.99], "O59": [6.92, 3.19, 7.84], "O60": [5.27, 2.46, 3.88], "O61": [7.24, 6.82, 5.12], "O62": [8.61, 6.26, 9.69], "O63": [4.64, 9.01, 7.33], "O64": [10.91, 2.27, 10.65], "O65": [2.31, 8.95, 9.78], "O66": [3.49, 5.1, 2.18], "Si67": [10.14, 1.57, 5.9], "Si68": [4.92, 8.69, 10.79], "Si69": [10.18, 0.81, 3.57], "Si70": [3.12, 10.66, 1.51], "Si71": [9.83, 4.28, 7.47], "Si72": [10.1, 2.67, 1.21], "Si73": [4.06, 10.4, 3.85], "Si74": [8.49, 4.71, 10.17], "Si75": [4.24, 4.56, 6.29], "Si76": [7.34, 8.14, 6.09], "Si77": [5.95, 3.99, 4.05], "Si78": [3.76, 2.05, 8.1], "Si79": [3.02, 5.13, 3.75], "Si80": [7.46, 0.29, 4.84], "Si81": [9.49, 7.61, 9.65], "Si82": [1.08, 3.31, 3.5], "Si83": [1.27, 9.93, 10.63], "Si84": [4.96, 1.43, 6.0], "Si85": [6.85, 9.4, 3.58], "Si86": [3.91, 3.59, 10.72], "Si87": [3.82, 10.33, 7.02], "Si88": [7.53, 2.85, 6.39], "Si89": [4.01, 2.37, 2.79], "Si90": [1.83, 7.37, 9.63], "Si91": [4.12, 6.09, 8.93], "Si92": [8.19, 5.49, 5.26], "Si93": [9.91, 10.19, 8.44], "Si94": [7.82, 0.76, 1.75], "Si95": [9.74, 8.76, 4.12], "Si96": [0.96, 9.08, 2.88], "Si97": [5.79, 8.5, 8.45], "Si98": [8.3, 4.97, 2.28], "Si99": [8.69, 7.56, 1.66], "Si100": [5.88, 3.93, 8.82], "Si101": [3.5, 6.02, 0.91], "Si102": [1.57, 5.78, 7.13], "Si103": [6.31, 3.32, 1.07], "Si104": [1.55, 1.88, 10.25], "Si105": [3.93, 7.98, 2.88], "Si106": [10.0, 7.32, 6.88], "Si107": [7.79, 9.88, 10.4], "Si108": [1.26, 0.34, 7.84], "Si109": [10.73, 6.05, 3.49], "Eu110": [0.45, 7.12, 0.78]}}, "gap_in_hse06_ev": 4.78, "gap_in_r2scan_ev": 3.81, "levels": [{"charges": "0/−1", "above_valence_edge_in_hse06_ev": 1.09, "below_conduction_edge_in_hse06_ev": 3.68, "above_valence_edge_in_r2scan_ev": 0.6, "notes_on_hse06": ["Here a carrier lies mainly on the film's atoms beyond the defect's first neighbours at charge 0, in a trap that the film has anyway or that the defect made."]}, {"charges": "−1/−2", "above_valence_edge_in_hse06_ev": 3.15, "below_conduction_edge_in_hse06_ev": 1.62, "above_valence_edge_in_r2scan_ev": 2.63}], "vertical_levels": [{"from_charge": "−1", "to_charge": "−2", "above_valence_edge_in_hse06_ev": 4.05, "below_conduction_edge_in_hse06_ev": 0.73}, {"from_charge": "−2", "to_charge": "−1", "above_valence_edge_in_hse06_ev": 2.29, "below_conduction_edge_in_hse06_ev": 2.49}], "states_in_hse06": [{"charge": "0", "unpaired_electrons": 7, "carriers": "some trapped elsewhere in the film", "lowest_of_the_charges_tried_at_fermi_levels": "below 1.09 eV", "formation_energy_in_r2scan_ev": 2.07, "bonds_of_the_added_Eu": "N at 2.23, N at 2.29, N at 2.31, O at 2.46, N at 2.60, O at 2.75, O at 3.06 Å", "atoms_with_most_spin": [{"atom": "Eu110", "spin": 6.11}, {"atom": "N17", "spin": 0.68, "from_the_added_atom_angstrom": 3.9, "bonds": "Si at 1.69, Si at 1.70 Å"}, {"atom": "N10", "spin": 0.14, "from_the_added_atom_angstrom": 2.2, "bonds": "Si at 1.67, Si at 1.70, Eu at 2.23 Å"}], "other_minima": [{"uncorrected_energy_over_this_in_hse06_ev": 0.3, "unpaired_electrons": 7}], "unpaired_electrons_tried_in_either_method": [7], "starts": {"HSE06": 3, "r²SCAN": 14}, "largest_force_ev_per_angstrom": 0.026, "relaxed_positions_of_atoms_that_moved_over_0.15_angstrom": {"N5": [0.12, 6.83, 9.64], "N10": [2.03, 6.67, 0.46], "N11": [10.0, 6.28, 1.86], "O65": [2.12, 8.97, 9.69], "Si72": [9.98, 2.52, 1.23], "Si98": [8.4, 5.11, 2.28], "Eu110": [0.5, 5.04, 0.44]}}, {"charge": "−1", "unpaired_electrons": 6, "carriers": "on or beside the defect", "lowest_of_the_charges_tried_at_fermi_levels": "above 1.09 eV and below 3.15 eV", "formation_energy_in_r2scan_ev": 2.67, "correction_included_in_hse06_ev": -0.03, "bonds_of_the_added_Eu": "N at 2.18, N at 2.29, N at 2.32, O at 2.46, N at 2.59, O at 2.71, O at 3.03 Å", "atoms_with_most_spin": [{"atom": "Eu110", "spin": 6.11}], "unpaired_electrons_tried_in_either_method": [6], "starts": {"HSE06": 1, "r²SCAN": 11}, "largest_force_ev_per_angstrom": 0.029, "relaxed_positions_of_atoms_that_moved_over_0.15_angstrom": {"N5": [0.13, 6.82, 9.64], "N11": [10.0, 6.27, 1.86], "N17": [0.41, 9.0, 1.24], "N22": [10.78, 10.1, 3.87], "O55": [2.36, 3.2, 10.81], "O65": [2.09, 8.97, 9.79], "Si72": [9.99, 2.51, 1.23], "Si83": [1.13, 9.96, 10.72], "Si90": [1.71, 7.38, 9.75], "Si98": [8.42, 5.14, 2.27], "Eu110": [0.5, 5.01, 0.43]}}, {"charge": "−2", "unpaired_electrons": 7, "carriers": "on or beside the defect", "lowest_of_the_charges_tried_at_fermi_levels": "above 3.15 eV", "formation_energy_in_r2scan_ev": 5.3, "correction_included_in_hse06_ev": 0.49, "bonds_of_the_added_Eu": "N at 2.35, N at 2.41, O at 2.55, N at 2.59, O at 2.62, N at 2.67, O at 2.84 Å", "atoms_with_most_spin": [{"atom": "Eu110", "spin": 6.92}], "unpaired_electrons_tried_in_either_method": [7], "starts": {"HSE06": 1, "r²SCAN": 10}, "largest_force_ev_per_angstrom": 0.038, "relaxed_positions_of_atoms_that_moved_over_0.15_angstrom": {"N5": [0.13, 6.93, 9.5], "N11": [9.97, 6.25, 1.83], "N17": [0.36, 9.03, 1.23], "N22": [10.78, 10.1, 3.87], "O65": [2.12, 9.0, 9.79], "Si72": [9.99, 2.53, 1.25], "Si83": [1.13, 9.96, 10.71], "Si90": [1.7, 7.41, 9.79], "Si98": [8.44, 5.15, 2.26], "Eu110": [0.53, 4.83, 0.15]}}]}